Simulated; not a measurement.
{"material": "amorphous Ti₀.₈Er₀.₂O₁.₆₃N₀.₁₈ on monolayer MoS₂", "family": "amorphous insulators on monolayer channels", "design": {"channel": "MoS2", "host": "Ti", "guest": "Er", "share": 0.2, "nitrogen": 0.1}, "what": "band alignment of amorphous Ti₀.₈Er₀.₂O₁.₆₃N₀.₁₈ and monolayer MoS₂, as the mean of 14 stacks", "method": "A stack is periodic, with one perfect trigonal prismatic sheet of 12 formula units between the two faces of a film of the insulator. The film was melted and quenched alone by the learned potential PET-MAD, with every mass set to 25 u, and four hydrogens on each face, which extra anions balance (two H₂O in an oxide). Restraints kept it within 21 Å, the anions apart, and each hydrogen on an anion near its face. That potential, with D3's dispersion, laid the sheet on the film and set the stack's height. Then r²SCAN+rVV10 relaxed its atoms for up to about eight steps at Γ, and r²SCAN at one other k-point lined up the sheet and the film's middle by the potentials at their atoms. The insulator's edges are medians over 6 cells of the glass alone, which PET-MAD quenched and r²SCAN relaxed. They are from PBE0 with 1/ε∞ of exact exchange, in one snapshot of PET-MAD's zero-point and 300 K vibrations. The sheet is cut from the 2H crystal, as r²SCAN+rVV10 relaxes that. Its edges are the free sheet's in HSE06, each moved as spin–orbit coupling moves r²SCAN's. The code is our DFT code, but for the crystal, the spin–orbit shifts and the glass's ε∞, which are VASP's. VASP is version 6.6.1, in our patched build r9 for the channel, and our patched build r10 for the permittivity. Stacks and cells of the glass are tested by their structures, with limits of our own, and those that fail are left out of the means. A stack fails if its film flew apart in the melt, if its film is polarised, if it holds a molecule of N₂, or if it partly crystallised. A cell of the glass fails for either of the last two reasons, and also counts as partly crystallised if neighbouring cations' bond-order vectors q₆ overlap by over 0.5 on average. One with a bond between two anions is also run in r²SCAN on 2×2×2 k-points, and fails unless it has a gap of at least 0.5 eV there. Any that fail several tests are counted under only one. The method's own check against measurements was made without these tests. A film counts as polarised if its ions' formal charges, such as −2 for O, add up to a dipole of over 15 e Å, or if its potential varies by over 1 eV with depth. That potential is r²SCAN's at the atoms, less the bulk glass's, averaged over each of six layers 3 Å deep, and without the part that the two surfaces share in the median of this design's films. In 4 of the 6 cells of the glass that count, the conduction edge passes over a different number of empty levels in the snapshot than at rest, so its shift with the vibrations is partly a change of level. PET-MAD gives forces in two ways, as the gradient of its energy and by a quicker direct prediction, which needn't agree with it. The glass alone was quenched with the gradient. The stacks, and the glasses in the method's own check against measurements, were quenched with the direct forces. The optical permittivity is from r²SCAN in VASP.", "check_against_measurements": {"summary": "This method failed its check, against 20 barriers for holes by photoemission on MoS₂ and WS₂ of one or more layers. A change of insulator was 1.31 eV off (root mean square), where 0.5 was allowed and predicting no change gives 1.28. The values were 1.0 eV off, and the worst, one each of TiO₂ and ZnO, 2.5 eV. Three changes of channel on silica were 0.95 eV off, against 0.57. Six conduction edges by internal photoemission were from 0.4 eV too low to 1.4 eV too high. These figures are from before hydrogen was tethered to the anions in the melt. The channel's gap, which the barrier for electrons subtracts, is unchecked, as are the density, the permittivity and the bonds.", "properties": {}}, "known_limit": "Where our DFT code holds a lanthanide's 4f shell in the core, it uses pslibrary's PAW files with an added f projector. That projector was set by agreement with VASP, so a repeat in VASP isn't wholly independent.", "caveats": ["A stack has a gap if r²SCAN gives it over 0.3 eV at its one k-point. The others are averaged in, and the mean is unsound if they are the majority.", "The learned potential treated Er as Y. DFT has Er with its 4f shell in the core, so the edges leave out any 4f levels.", "By our own rule, a cell is partly crystallised if its cations' strongest Bragg peak is over half a perfect crystal's. Glassy ones have 0.15 to 0.4 of it, and some lie between.", "The hybrid's gaps of these glasses can miss those of real films by about 2 eV either way. Silica's is 9.9 eV against a measured 8.9 (Afanas'ev and Stesmans, 2000).", "The quick quench leaves defects in some films, such as molecules of water, or silicon with under four anions."], "caution": "Some of these results are doubtful; see the notes after them.", "against_photoemission": "This very pair wasn't compared. In the check's TiO₂ on monolayer MoS₂, the barrier for holes is within 0.1 eV of one group's measured value. In the check's TiO₂ on multilayer MoS₂, the barrier for holes is 2.49 eV above one group's measured value. Those two groups' measurements conflict by about 2.5 eV, once the calculated change with thickness is allowed for. Nitrogen moves the valence edge, and this design may miss by another amount.", "percent_of_stacks_with_a_gap": 100.0, "channel_gap_ev": 2.088, "values": {"electron_barrier_ev": 0.902, "hole_barrier_ev": 1.151, "insulator_gap_ev": 4.141, "density_g_cm3": 4.482, "optical_permittivity": 4.925}, "standard_errors_of_sampling": {"electron_barrier_ev": 0.106, "hole_barrier_ev": 0.117, "insulator_gap_ev": 0.071, "density_g_cm3": 0.04, "optical_permittivity": 0.096}, "standard_deviation_between_stacks_ev": 0.309, "with_the_glass_edges_from": {"r2scan": {"electron_barrier_ev": 0.25, "hole_barrier_ev": 0.568}, "hse06": {"electron_barrier_ev": 0.749, "hole_barrier_ev": 1.077}, "dielectric_dependent_pbe0_at_rest": {"electron_barrier_ev": 0.925, "hole_barrier_ev": 1.262}}, "tests_of_the_structures": {"stacks": {"calculated": 16, "passed": 14, "partly_crystallised": 1, "polarised": 1}, "cells_of_the_glass": {"calculated": 6, "passed": 6}}, "estimate_for_four_sheets": {"how": "No such stack was calculated. Four free sheets' edges are placed by the potentials at their outermost sheet's atoms, in the monolayer's line-up. They are from a 6×6 k-mesh, which can widen the gap by about 0.1 eV.", "electron_barrier_ev": 0.91, "hole_barrier_ev": 1.691, "channel_gap_ev": 1.541}, "definitions": "The barrier for holes is the channel's valence edge less the insulator's, and that for electrons is the insulator's conduction edge less the channel's. By our own rule, the glass's valence edge passes over one filled level for every 20 anions, which in oxides usually puts it 0.2 to 0.7 eV under the highest, and with nitrogen can put it further. Its conduction edge passes over up to as many empty levels that are spread over fewer than ten atoms.", "notes_on_the_results": {"caveats": ["The barriers rest on the dipoles of the film's faces, which the potential and the assumed amount of hydrogen set, and the standard errors leave that out. The potential feels no long-range field, and nothing keeps a film unpolarised. So a stack's barriers are for the film's middle, between faces whose own can differ by up to 1 eV in the stacks that count. An insulator that is grown on a sheet may meet it quite differently, and its screening of the sheet's gap isn't included."]}, "run_times": ["r²SCAN and HSE06 on the channel in our DFT code, 2 runs (3 to 12 atoms): 8 to 30 s each on 16 vCPUs (AMD EPYC, Intel Xeon).", "melt and quench of the film with PET-MAD, 16 runs (127 atoms): 792 to 2,170 s each on 4 vCPUs (AMD EPYC, Intel Xeon).", "relaxation of the sheet on the film with PET-MAD and D3, 16 runs (163 atoms): 271 to 661 s each on 4 vCPUs (AMD EPYC, Intel Xeon).", "r²SCAN+rVV10 relaxation of the stack in our DFT code, 16 runs (163 atoms): 82 to 175 s each on 16 vCPUs (AMD EPYC).", "melt, quench and vibrations of the glass with PET-MAD, on its energy's gradient, 6 runs (104 atoms): 3,443 to 3,626 s each on 4 vCPUs (AMD EPYC).", "r²SCAN relaxation of the glass in our DFT code, 6 runs (104 atoms): 178 to 545 s each on 16 vCPUs (AMD EPYC, Intel Xeon).", "levels of the glass in our DFT code, once with HSE06 and twice with dielectric-dependent PBE0, 6 runs (104 atoms): 314 to 826 s each on 16 vCPUs (AMD EPYC, Intel Xeon)."]}